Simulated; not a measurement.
{"film": "amorphous Ga–Zn oxide (Ga:Zn = 2:1)", "defect": "an oxygen vacancy", "series": "Oxygen vacancies in amorphous Ga–Zn oxide (Ga:Zn = 2:1), from site to site", "method": "Plane-wave PAW DFT in our DFT code, at the one k-point (¼, ¼, ¼) and at the film's own fixed lattice. r²SCAN found the structures, with the middle of a smooth cutoff at 330 eV in the searches and then at 540 eV. HSE06, DD-PBE0 and HISS are single points at those structures, at 510 eV. DD-PBE0 has 1/ε∞ = 0.313 of exact exchange, by the film's calculated ε∞, and HISS is a double range-separated hybrid. An even number of electrons was relaxed without spin, and then tested for a lower magnetic state in r²SCAN, but in the hybrids only at saddles with a narrow gap. \"HSE06, relaxed\" is no single point, but has each structure converged again in HSE06. At each charge DFT relaxed starting structures about the site, and for a full shell that stayed there a learned potential proposed more. The lowest form at the site was taken, which needn't be the lowest in the cell. Where hops were searched, it then settled, step by step, into any lower minimum that it reaches with its electrons kept, either over less than 0.2 eV or, if that minimum is no hop away, by a way no higher than its lowest hop. Values are for the settled form unless they say otherwise. A vacancy lies at that O site of the perfect film which is left over when all O are matched to those by the least movement, so it can move while trapped electrons stay on some of the same metals. An ionised one often settles at another site, and its main level then includes that move. Annealing, which wasn't done, would let an ionised one find lower sites and the glass close up further about it, and so raise its levels. A formation energy has the Fermi level at the conduction edge, counts O from ½O₂ and H from ½H₂ at rest, and has Kumagai and Oba's correction for a charge's images. A level (q/q′) is the Fermi level at which those charges tie. Levels are counted from the same method's conduction edge in the perfect cell, with its atoms at rest, so a negative one is in the gap and a positive one in the band. That edge is at Γ, from a 2×2×2 mesh. Electrons that spread over more than a quarter of the atoms are the band's, and give no value. Atoms' shares and charges, lengths and harmonic wavenumbers are r²SCAN's. A free energy adds the ideal gas and three modes for each atom that comes or goes, and no other change in the film's vibrations or edges. To see whether the glass itself had relaxed, each full shell's form was undone, with any missing O put back in the best of up to 25 holes. A form one hop away wasn't, and may include such a gain. It's the end of one of the lowest few hops, and others may end lower. In, Ga and Zn count as bonded to O within 2.65, 2.35 and 2.5 Å, and to H within 2.45, 2.2 and 2.25. A bond to O is broken or made if it passes that by 0.15 Å on both sides. Coordinates are in Å from the O, the vacant site, the H or the middle of two H.", "film's_making": "The film is modelled by 8 cubic, periodic and stoichiometric cells of 168 atoms, with no surface and no hydrogen of their own. A learned potential cooled each from a melt, at 10 K/ps from 1,900 to 700 K, at no pressure. r²SCAN relaxed the cells to zero pressure, though a cube keeps a shear stress of about 1 GPa, and aged them: it put a vacancy (neutral, and +2) or a proton at each O, or a hydride beside each metal atom, relaxed, undid that and relaxed again, and kept any form that was over 0.04 eV lower with no O–O or metal–metal bond. A wider search can still find lower ones. A sputtered or ALD film isn't made so, and its structure may differ.", "known_errors": "At 34 sites r²SCAN's search was repeated with twice the effort and another seed. Of their 60 forms, 49 kept their energy within 0.05 eV. Seven came out lower, by up to 0.4 eV (about 30% of r²SCAN's gap), and four higher, by up to 0.75. Forms in five compositions were relaxed again in cells eight times as large, in r²SCAN at the lower cutoff and with no new search. Some bare vacancies then gave their electrons to the band, and fell by 0.4 to 1.5 eV (30% of r²SCAN's gap or more), so the small cell can hold forms that a film wouldn't. They were all three neutral ones whose filled level lay within 0.3 eV of the conduction edge, three of 13 from there to 0.7, and seven of nine at +1 within 0.6, but none of 13 deeper forms. With electrons kept at the defect, 39 levels moved by 0.05 eV (root mean square; 4% of that gap), and 81 formation energies by 0.06, but 20 others, in which more than five atoms move over 0.5 Å, by 0.18 (15%). At the same structures, 16 r²SCAN levels differed in VASP by 0.04 eV, and 40 formation energies by 0.07 (root mean squares; 3 and 5% of the gap). From each method's conduction edge, 29 levels lay on average 0.57 eV higher in r²SCAN than in the RPA with G₀W₀'s edge, and 0.40 higher in HSE06 (19 and 14% of G₀W₀'s gap). DD-PBE0's and HISS's differed from the RPA's by 2 and 5% of it (root mean squares), though their gaps are 17% wider. Where the ionised vacancy barely stays at its site, how far it settles depends on the search. ", "lab_check": "We found no measured thermodynamic level or formation energy of this defect in an amorphous film, so those and their trends with composition are unchecked. In crystalline ZnO, each method makes the vacancy deep, with no stable +1 charge, as is observed. Its filled level's depth there was 32% (1.0 eV) less than its absorption peak's energy in HSE06, which misses our bar of 0.8 eV, and 9 to 11% less in DD-PBE0 and HISS. With no bar set, 53 neutral vacancies' filled levels in amorphous InGaZnO₄ were compared with the mean optical depths of states in two sorts of transistor, which were put down to vacancies only by comparison with DFT. On average HSE06's were 17 and 31% too shallow, DD-PBE0's 36 and 13% too deep, and HISS's within 15%. HSE06's gap of amorphous InGaZnO₄ is 21% under measured ones, and DD-PBE0's and HISS's are 8 to 9% over.", "cell": {"atoms": "Ga48 Zn24 O96", "side_Å": 12.8, "film's_density_g/cm³": 5.08}, "site": "cell 4, site 103 (Ga2Zn), an O that was chosen at random, apart from its cell's others", "that_O_in_the_perfect_film": {"its_metals_(and_how_many_O_each_has)": "Ga at 1.83 Å (4 O), Ga at 1.87 Å (4 O), Zn at 1.95 Å (4 O)", "Bader_charge_e": -1.31, "electron's_potential_energy_over_the_mean_at_O_eV": -0.03, "atoms_within_3.5_Å_xyz": "O 0.00 0.00 0.00; Ga -0.95 -0.02 -1.57; Ga -0.22 1.21 1.41; Zn 1.43 -1.32 0.17; O -1.49 -0.87 2.13; O 0.65 2.63 0.61; O 1.07 0.60 2.61; O -2.42 -1.06 -1.22; O -1.55 1.75 -1.79; O 0.07 -0.84 -2.87; Zn -2.72 -1.45 0.72; O 3.06 -0.44 0.69; O 0.89 -2.74 1.54; Zn -0.19 3.09 -1.14; O 2.18 -2.07 -1.51"}, "cell's_gap_eV": {"r²SCAN": 1.93, "HSE06": 3.16, "DD-PBE0": 4.5, "HISS": 4.12, "HSE06, relaxed": 3.23}, "calculated_static_permittivity_in_the_correction": 10.4, "charges": [{"charge": "+2", "starting_structures": "27, of which 4 went to another place or bonding", "film's_change": {"furthest_move": "O by 1.21 Å", "move_over_0.5_Å": "5 O, 3 Zn and 2 Ga", "bonds_broken": "1 Ga–O and 3 Zn–O", "bonds_made": "2 Ga–O and 2 Zn–O"}, "atoms_within_3.5_Å_xyz": "Zn 1.14 -1.34 -0.08; O 0.29 -0.45 -1.74; O -1.04 -0.61 1.53; Ga -0.39 1.21 1.71; O 0.49 2.45 0.67; Ga -1.33 0.23 -2.25; O 2.57 -0.26 0.61; Zn -2.66 -1.27 0.55; O -2.50 -0.91 -1.44; O 0.99 0.70 2.83; O -1.68 1.98 -1.81; O 0.90 -2.75 1.41; Ga -0.26 -1.94 2.63; Zn -0.18 3.09 -1.10; O 2.28 -2.14 -1.51; Ga 1.69 -1.05 -2.86", "formation_energy_eV": {"r²SCAN": 5.33, "HSE06": 5.67, "DD-PBE0": 6.8, "HISS": 6.61, "HSE06, relaxed": 5.71}, "of_which_the_images'_correction_in_r²SCAN_eV": 0.48, "a_lower_form_one_hop_away": {"hop": "the vacancy moves", "barrier_in_r²SCAN_eV": 0.21, "formation_energy_eV": {"r²SCAN": 3.96, "HSE06": 4.23, "DD-PBE0": 5.32, "HISS": 5.03, "HSE06, relaxed": 4.29}}}, {"charge": "+1", "starting_structures": "5, of which 1 gave electrons to the conduction band", "trapped_electrons": {"of_the_highest_filled_level": "Ga with 3 O has 22% (and gains 0.39 e), Ga with 3 O has 18% (and gains 0.32 e)", "closest_of_those_metals": "Ga–Ga at 2.75 Å, against 3.30 in the perfect film"}, "has_settled_at_another_O_site": {"its_metals_(and_how_many_O_each_has)": "Ga at 1.84 Å (4 O), Ga at 1.93 Å (5 O), Ga at 1.95 Å (5 O)", "Bader_charge_e": -1.33, "electron's_potential_energy_over_the_mean_at_O_eV": 0.29}, "from_the_chosen_site_Å": 2.99, "film's_change": {"furthest_move": "O by 1.62 Å", "move_over_0.5_Å": "3 O, 2 Ga and 2 Zn", "bonds_broken": "2 Ga–O and 2 Zn–O", "bonds_made": "2 Zn–O"}, "trapped_electrons'_Kohn–Sham_level_eV": {"r²SCAN": -1.67, "HSE06": -2.47, "DD-PBE0": -3.7, "HISS": -3.21, "HSE06, relaxed": -2.42}, "formation_energy_eV": {"r²SCAN": 5.06, "HSE06": 5.11, "DD-PBE0": 5.68, "HISS": 5.62, "HSE06, relaxed": 5.15}, "of_which_the_images'_correction_in_r²SCAN_eV": 0.11}, {"charge": "0", "starting_structures": "34, of which 2 gave electrons to the conduction band", "trapped_electrons": {"of_the_highest_filled_level": "Ga with 3 O has 21% (and gains 0.63 e), Ga with 3 O has 19% (and gains 0.55 e)", "closest_of_those_metals": "Ga–Ga at 2.43 Å, against 3.30 in the perfect film"}, "has_settled_at_another_O_site": {"its_metals_(and_how_many_O_each_has)": "Ga at 1.84 Å (4 O), Ga at 1.93 Å (5 O), Ga at 1.95 Å (5 O)", "Bader_charge_e": -1.33, "electron's_potential_energy_over_the_mean_at_O_eV": 0.29}, "from_the_chosen_site_Å": 2.99, "film's_change": {"furthest_move": "O by 1.59 Å", "move_over_0.5_Å": "6 O, 3 Ga and 2 Zn", "bonds_broken": "1 Ga–O and 3 Zn–O", "bonds_made": "2 Zn–O"}, "atoms_within_3.5_Å_xyz": "Ga 1.43 -0.07 0.20; O 0.22 0.12 1.58; O 0.86 -0.36 -1.53; Ga -0.95 -0.57 -1.85; O -1.71 -1.70 -0.59; O -1.78 1.06 -1.83; Ga -1.19 1.17 2.21; O 2.60 1.35 0.35; O 2.43 -1.22 1.26; O 0.76 2.58 -1.55; O -2.56 -0.05 1.92; Zn 1.60 1.16 -2.61; Ga -0.75 -3.23 -0.04; Ga -3.16 -0.98 0.46; Zn 1.45 -0.63 2.96; O -1.68 2.70 1.17", "trapped_electrons'_Kohn–Sham_level_eV": {"r²SCAN": -1.39, "HSE06": -2.17, "DD-PBE0": -3.35, "HISS": -2.81, "HSE06, relaxed": -2.19}, "formation_energy_eV": {"r²SCAN": 3.87, "HSE06": 3.56, "DD-PBE0": 3.6, "HISS": 3.72, "HSE06, relaxed": 3.57}, "formation_energy_at_the_chosen_site,_before_it_settles_eV": {"r²SCAN": 3.98, "HSE06": 3.67, "DD-PBE0": 3.67, "HISS": 3.75, "HSE06, relaxed": 3.67}}], "level_(+2/0)_from_the_conduction_edge_eV": {"r²SCAN": -0.73, "HSE06": -1.05, "DD-PBE0": -1.6, "HISS": -1.45, "HSE06, relaxed": -1.07}, "that_level_with_the_lower_forms_one_hop_away_eV": {"r²SCAN": -0.05, "HSE06": -0.34, "DD-PBE0": -0.86, "HISS": -0.65, "HSE06, relaxed": -0.36}, "stable_charge_at_the_conduction_edge,_before_any_hop": {"r²SCAN": "0", "HSE06": "0", "DD-PBE0": "0", "HISS": "0", "HSE06, relaxed": "0"}, "those_methods_agree_on_it": true, "levels_with_every_charge_at_the_chosen_site_eV": {"(+2/0)": {"r²SCAN": -0.67, "HSE06": -1.0, "DD-PBE0": -1.57, "HISS": -1.43, "HSE06, relaxed": -1.02}}, "notes": ["At charge +1, the program warns of unconfirmed_state in r²SCAN, HSE06, DD-PBE0 and HISS."], "note_on_the_runs": "A run of rough relaxations has up to four, with the time of all and the steps of the longest.", "run_times": ["rough r²SCAN relaxations of a search, in our DFT code, 24 runs (167 to 168 atoms): 113 to 1,750 s each on 4 vCPUs (AMD EPYC, Intel Xeon).", "relaxations with a learned potential, and not DFT, 2 runs (167 atoms): 5 to 7 s each on one shared H100.", "rough r²SCAN relaxations of a search, in our DFT code, 19 runs (167 to 168 atoms): 10 to 57 s each on one H100.", "r²SCAN relaxation and single point, in our DFT code, 5 runs (167 to 168 atoms): 16 to 35 s each on one H100.", "single points in HSE06, DD-PBE0, HISS, with the search for lower states, in our DFT code, 4 runs (167 atoms): 42 to 165 s each on one H100.", "HSE06 relaxation and single point, in our DFT code, 4 runs (167 atoms): 20 to 68 s each on one H100.", "the molecule O₂ in each method, in our DFT code (2 atoms): 43 s on one H200.", "r²SCAN force constants by finite differences, in our DFT code (168 atoms): 330 s on 8 vCPUs (AMD EPYC 9755).", "rough r²SCAN relaxations of a search, in our DFT code (168 atoms): 7 s on one H200.", "r²SCAN relaxation and single point, in our DFT code (168 atoms): 10 s on one H200.", "single points in HSE06, DD-PBE0, HISS, with the search for lower states, in our DFT code (168 atoms): 38 s on one H200.", "HSE06 relaxation and single point, in our DFT code (168 atoms): 18 s on one H200.", "single points in r²SCAN, HSE06, DD-PBE0, HISS, with the search for lower states, in our DFT code (168 atoms): 110 s on one H200.", "single points in HSE06, with the search for lower states, in our DFT code (168 atoms): 33 s on one H200."]}